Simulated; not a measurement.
{"title": "On bare wurtzite ZnO(10-10), CCl₄ hands one Cl to one Zn atom, while the rest of it bonds to an O atom", "sort": "barrier of a ligand's transfer to an oxide", "process": "A model of a step in thermal atomic layer etching. Materials and reagents are varied systematically, so this pair needn't be a known or workable etch.", "equation": "O* + CCl₄ → O–CCl₃* + Cl*", "notation": "A star marks what is bound to the surface. Each gas is the one written molecule, though some would condense or form dimers, as those of Al and Ga do strongly.", "surface": "bare wurtzite ZnO(10-10). The reacting atom is one of the top Zn atoms, chosen for its low coordination. It starts with 3 O as neighbours. Only paths that hand the ligand to that atom were searched.", "series": [{"series": "On oxides, CCl₄ hands one Cl to a metal atom, while the rest of it bonds to an O atom", "what_changes": "the surface", "here": "bare wurtzite ZnO(10-10)"}, {"series": "On bare wurtzite ZnO(10-10), a reagent hands one Cl to one Zn atom, while the rest of it bonds to an O atom", "what_changes": "the reagent", "here": "CCl₄"}, {"series": "On bare wurtzite ZnO(10-10), a compound of C hands one Cl to one Zn atom, while the rest of it bonds to an O atom", "what_changes": "the ligands that stay", "here": "CCl₄"}], "method": {"slab": "The slab was cut from the bulk crystal, with 4 bilayers, of which the lowest 2 are held. Its back is bare and relaxed. For this record DFT relaxed all but the 64 held atoms of the slab's 128 (Zn₆₄O₆₄), in a periodic cell of 12.23 by 12.23 Å at 116° (1.34 nm²) that is 27.5 Å high.", "dft": "Plane-wave PAW DFT, with a cutoff of 540 eV (around which the plane waves fade out), the Γ point alone, Gaussian smearing of 0.02 eV and a dipole correction. Each gas is one molecule in a box, at the same cutoff. Structures were converged on r²SCAN+rVV10's own forces, to 0.03 eV/Å unless a doubt says otherwise, by our optimiser, in which a learned potential only chooses the next point. Each energy is then a single point with a search for lower electronic states, magnetic ones included. The values in HSE06-D3(BJ), rev-vdW-DF2 and RPBE are such single points on r²SCAN+rVV10's structures, and not those methods' own minima or saddles. RPBE has no dispersion term, so can put a state that dispersion binds, as it does a large adsorbed molecule, far too high.", "search": "Paths were searched with the potential PET-MAD (PET-MAD-S 1.6, learned from r²SCAN without spin), with D3(BJ) added. From 32 choices of reacting atoms it relaxed 216 poses with the bonds half made, tried to climb from 6 of them to saddles, and drove the bonds from 20 other starts, and found 15 paths, repeats included. The choices were of these sorts: C goes to a bridging O of the same Zn atom; C goes to a bridging O that isn't bonded to that Zn atom. 4 of the lowest paths were then tried in DFT. The record gives one that runs downhill from the gas if there is one, and otherwise the lowest, preferring those without side reactions. Each saddle has a negative curvature in DFT, and was followed down on both sides. A lower path, or another reaction altogether, may exist. Any barrier between the gas and the path's start wasn't searched for in DFT.", "zero_point_terms": "They are harmonic, from the vibrations of 11 atoms at and around the reacting bonds, with all the others held.", "warnings": "The optimiser's points go through the program's interface for dynamics, which can warn of a trajectory's energy whenever the search jumps to an unrelated structure. A real change of electronic state at a given structure shows against its single point, and is then listed as a doubt."}, "known_errors": ["This sort of step hasn't been checked against measurements on surfaces.", "A search with twice the effort and another seed led DFT to a highest saddle or a product over 0.1 eV lower in 8 of 28 repeated cases (by up to 1.19 eV), and to another sort of outcome in 3. On bare oxides alone, it found a lower one in 4 of 7. A finer k-mesh changed 14 cases' energies by 0.003 eV on average (0.4% of their mean size), and by at most 0.01.", "Molecules and crystals passed our check of the changes between like cases, against measured or tabulated enthalpies, which include the vibrations that these energies lack. r²SCAN+rVV10's mean errors, with their shares of the enthalpies' mean size, were 0.17 eV (5%) for 19 sublimations of halides, 0.10 eV (9%) for 13 gaseous dimers and adducts, 0.31 eV (33%) for 9 gas reactions that each exchange two to four F for Cl (half of it from InF₃ alone) and 0.33 eV (35%) for 4 reactions that form gaseous acetylacetonates. In the first two groups its values mostly lie above the enthalpies. On r²SCAN+rVV10's structures the four shares were 4, 8, 50 and 52% in HSE06-D3(BJ); 11, 10, 39 and 46% in rev-vdW-DF2; 43, 42, 41 and 53% in RPBE; 4, 5, 35 and 24% in ωB97M-V.", "Energies are electronic ones, extrapolated to no smearing, with no zero-point, thermal or entropy terms and no spin–orbit coupling. They hold for this slab and coverage, and the slab's size wasn't varied for this case.", "Products in which the halogen has also taken the site of one of the surface's O weren't sought, so the series leave out the few that turned up. "], "doubts": ["Some of these results are doubtful; see the notes after them."], "reacting_bonds": {"site_and_mechanism": "C goes to a bridging O of the same Zn atom", "bonds_to_form": ["Cl132–Zn115", "C129–O123"], "bonds_to_break": ["C129–Cl132"], "bonds_free_to_break_or_stay": ["O123–Zn115"]}, "outcome": "One saddle was found on the path.", "values": [{"quantity": "barrier", "definition": "The energy of the saddle less that of the path's start.", "eV": {"r²SCAN+rVV10": 0.8, "HSE06-D3(BJ)": 1.11, "rev-vdW-DF2": 0.74, "RPBE": 0.75}, "agreement": "The slab's 3 methods with dispersion span 0.37 eV, or 46% of r²SCAN+rVV10's value.", "zero_point_term_to_add_eV": {"r²SCAN+rVV10": -0.02}}, {"quantity": "saddle's energy from the gas", "definition": "The energy of the saddle less that of the reactants apart. It's negative where the saddle lies below the gas's level.", "eV": {"r²SCAN+rVV10": -0.02, "HSE06-D3(BJ)": 0.32, "rev-vdW-DF2": 0.09, "RPBE": 0.92}, "agreement": "The slab's 3 methods with dispersion lie on both sides of zero, and span 0.34 eV.", "zero_point_term_to_add_eV": {"r²SCAN+rVV10": 0.0}}, {"quantity": "reverse barrier, with further reactions", "definition": "The energy of the saddle less that of the path's end. It isn't that of the equation as written, since other bonds have changed too (in the path's end, Zn114–Cl131 and Zn119–Cl131 formed, and C129–Cl131 parted).", "eV": {"r²SCAN+rVV10": 3.43, "HSE06-D3(BJ)": 3.72, "rev-vdW-DF2": 3.09, "RPBE": 3.07}, "agreement": "The slab's 3 methods with dispersion span 0.63 eV, or 18% of r²SCAN+rVV10's value.", "zero_point_term_to_add_eV": {"r²SCAN+rVV10": -0.03}}, {"quantity": "largest rise", "definition": "Each method's own largest rise from one state to a later one, between the reactants and the products, among the states that it calculated. In r²SCAN+rVV10 it's from the path's start to the saddle.", "eV": {"r²SCAN+rVV10": 0.8, "HSE06-D3(BJ)": 1.11, "rev-vdW-DF2": 0.74, "RPBE": 0.92}, "agreement": "The slab's 3 methods with dispersion span 0.37 eV, or 46% of r²SCAN+rVV10's value.", "zero_point_term_to_add_eV": {"r²SCAN+rVV10": -0.02}}, {"quantity": "adsorption energy", "definition": "The energy of the path's start less that of the reactants apart. It's negative where the gas binds, before it reacts. Only places near the reacting sites were searched.", "eV": {"r²SCAN+rVV10": -0.82, "HSE06-D3(BJ)": -0.79, "rev-vdW-DF2": -0.65, "RPBE": 0.17}, "agreement": "The slab's 3 methods with dispersion agree on the sign, and span 0.17 eV, or 21% of r²SCAN+rVV10's value. RPBE, without dispersion, has the opposite sign to r²SCAN+rVV10.", "zero_point_term_to_add_eV": {"r²SCAN+rVV10": 0.02}}, {"quantity": "reaction energy, with further reactions", "definition": "The energy of the path's end less that of the reactants apart. It's negative where the step releases energy. The product is the minimum in which this path ends, and may not be the lowest. It isn't that of the equation as written, since other bonds have changed too (in the path's end, Zn114–Cl131 and Zn119–Cl131 formed, and C129–Cl131 parted).", "eV": {"r²SCAN+rVV10": -3.44, "HSE06-D3(BJ)": -3.4, "rev-vdW-DF2": -3.0, "RPBE": -2.15}, "agreement": "The slab's 3 methods with dispersion agree on the sign, and span 0.44 eV, or 13% of r²SCAN+rVV10's value. RPBE, without dispersion, has the same sign as r²SCAN+rVV10.", "zero_point_term_to_add_eV": {"r²SCAN+rVV10": 0.04}}], "rate_constants": {"about": "log₁₀ of rates in s⁻¹ over one saddle at one site, by harmonic transition-state theory. Each takes its method's energies, and r²SCAN+rVV10's quantum vibrations of the atoms that the zero-point terms cover, with those under 50 cm⁻¹ raised to that. The spread is that of the methods with dispersion. It isn't the whole error, since tunnelling, other paths, anharmonic motion and the other atoms' entropy are left out. None is given where a barrier is too low for the theory, or from a molecule that the method binds by under 3kT. They haven't been checked against measurements, and aren't rates of growth or etching.", "tables": [{"of": "From the gas over the saddle. It's for a free site and an ideal gas at 1 Torr, and holds while adsorbed molecules mostly desorb again. None is given where they would mostly fill the site.", "rates": [{"celsius": 150, "log10_per_second": {"r²SCAN+rVV10": 1.4, "HSE06-D3(BJ)": -2.6, "rev-vdW-DF2": 0.1, "RPBE": -9.8}, "spread_in_decades": 4.0}, {"celsius": 250, "log10_per_second": {"r²SCAN+rVV10": 1.5, "HSE06-D3(BJ)": -1.7, "rev-vdW-DF2": 0.5, "RPBE": -7.5}, "spread_in_decades": 3.2}, {"celsius": 350, "log10_per_second": {"r²SCAN+rVV10": 1.7, "HSE06-D3(BJ)": -1.0, "rev-vdW-DF2": 0.8, "RPBE": -5.9}, "spread_in_decades": 2.7}]}, {"of": "From the path's start over the saddle. The molecule can desorb instead, so this doesn't rank gases by how readily they react.", "rates": [{"celsius": 150, "log10_per_second": {"r²SCAN+rVV10": 3.4, "HSE06-D3(BJ)": -0.2, "rev-vdW-DF2": 4.2, "RPBE": null}, "spread_in_decades": 4.4}, {"celsius": 250, "log10_per_second": {"r²SCAN+rVV10": 5.3, "HSE06-D3(BJ)": 2.3, "rev-vdW-DF2": 5.9, "RPBE": null}, "spread_in_decades": 3.6}, {"celsius": 350, "log10_per_second": {"r²SCAN+rVV10": 6.5, "HSE06-D3(BJ)": 4.0, "rev-vdW-DF2": 7.0, "RPBE": null}, "spread_in_decades": 3.0}]}]}, "states": {"about": "All of these are r²SCAN+rVV10's, unless a key names another method. An atom's number is its place in the cell, and a bonded neighbour is any atom within about 1.3 times the sum of the covalent radii, which at a saddle can be a mere contact. Energies count from the surface before the step, with any arriving gas far away. An imaginary wavenumber is from DFT's curvature along a direction that the optimiser's model gave, so its size is a lower limit. Stiff vibrations are the harmonic ones above 1300 cm⁻¹, of the atoms around the reacting bonds alone. A slab's gap and edges are those of the whole thin slab at its k-points, surface states and underside included, so they aren't the material's own. Where a molecule has no bound empty level, its LUMO is a state of its box. The dipole is the whole cell's, and is positive where its positive end is on top. A bond is called parted once it's over a fifth longer than at first, so its atoms can still be bonded neighbours.", "in_order": [{"state": "the surface before the step", "is": "a minimum", "lengths_Å": {"O123–Zn115": 1.84}, "bonded_neighbours_Å": {"Zn115": "O123 1.84, O107 1.91, O110 1.91", "O123": "Zn115 1.84, Zn99 1.91, Zn102 1.91"}, "bader_charges_e": {"Zn115": 1.25, "O123": -1.24}, "gap_eV": {"r²SCAN+rVV10": 1.26, "HSE06-D3(BJ)": 2.55}, "band_edges_from_the_vacuum_eV": {"r²SCAN+rVV10": {"highest_filled": -5.9, "lowest_empty": -4.64}, "HSE06-D3(BJ)": {"highest_filled": -6.71, "lowest_empty": -4.16}}, "dipole_e_Å": -0.02}, {"state": "the arriving gas", "is": "a molecule of CCl₄", "lengths_Å": {"C129–Cl132": 1.77}, "bonded_neighbours_Å": {"C129": "Cl133 1.77, Cl132 1.77, Cl131 1.77, Cl130 1.77", "Cl132": "C129 1.77"}, "bader_charges_e": {"C129": 0.54, "Cl132": -0.13}, "homo_lumo_gap_eV": {"r²SCAN+rVV10": 5.31, "HSE06-D3(BJ)": 6.55}}, {"state": "the path's start", "is": "a minimum", "energy_eV": -0.82, "lengths_Å": {"Cl132–Zn115": 2.58, "C129–O123": 3.63, "C129–Cl132": 1.82, "O123–Zn115": 1.86}, "bonded_neighbours_Å": {"Zn115": "O123 1.86, O107 1.94, O110 1.94, Cl132 2.58", "O123": "Zn115 1.86, Zn99 1.90, Zn102 1.90", "C129": "Cl130 1.76, Cl131 1.76, Cl133 1.77, Cl132 1.82", "Cl132": "C129 1.82, Zn115 2.58"}, "bader_charges_e": {"Zn115": 1.26, "O123": -1.25, "C129": 0.51, "Cl132": -0.14, "sum over the atoms from the gas": 0.01}, "gap_eV": {"r²SCAN+rVV10": 1.28, "HSE06-D3(BJ)": 2.58}, "dipole_e_Å": 0.2}, {"state": "the saddle", "is": "a saddle", "energy_eV": -0.02, "lengths_Å": {"Cl132–Zn115": 2.36, "C129–O123": 3.37, "C129–Cl132": 2.72, "O123–Zn115": 1.9}, "angles_deg": {"C129–Cl132–Zn115": 97, "O123–Zn115–Cl132": 104, "Cl132–C129–O123": 66, "Zn115–O123–C129": 88}, "imaginary_wavenumber_per_cm": 113, "bonded_neighbours_Å": {"Zn115": "O123 1.90, O107 1.97, O110 1.98, Cl132 2.36", "O123": "Zn99 1.89, Zn102 1.90, Zn115 1.90", "C129": "Cl133 1.65, Cl131 1.67, Cl130 1.68", "Cl132": "Zn115 2.36"}, "bader_charges_e": {"Zn115": 1.27, "O123": -1.25, "C129": 0.48, "Cl132": -0.58, "sum over the atoms from the gas": -0.03}, "gap_eV": {"r²SCAN+rVV10": 0.22, "HSE06-D3(BJ)": 0.99}, "dipole_e_Å": 0.7}, {"state": "the path's end", "is": "a minimum", "energy_eV": -3.44, "lengths_Å": {"Cl132–Zn115": 2.28, "C129–O123": 1.22, "C129–Cl132": 3.15, "O123–Zn115": 3.11}, "stiff_vibrations_per_cm": [1627], "bonded_neighbours_Å": {"Zn115": "O107 1.96, O110 1.96, O128 2.08, Cl132 2.28", "O123": "C129 1.22, Zn102 2.29", "C129": "O123 1.22, Cl133 1.70, Cl130 1.70", "Cl132": "Zn115 2.28, Zn118 2.47"}, "bader_charges_e": {"Zn115": 1.28, "O123": -1.24, "C129": 1.34, "Cl132": -0.62, "sum over the atoms from the gas": -0.03}, "gap_eV": {"r²SCAN+rVV10": 1.3, "HSE06-D3(BJ)": 2.6}, "dipole_e_Å": 0.02, "other_bonds_since_the_reactants": "Zn114–Cl131, Zn115–O128, Zn118–Cl132 and Zn119–Cl131 formed, and Zn99–O123, Zn102–O123 and C129–Cl131 parted"}]}, "structures": {"about": "Positions in Å of the reacting groups and the atoms that hold them, with the vacuum along +z. The minima and saddles are r²SCAN+rVV10's. The slab is periodic in its plane, so two bonded atoms may be printed a cell apart.", "the path's start": "Zn99 -1.05 8.24 14.49; Zn102 -2.75 5.51 14.49; O107 -3.77 9.94 14.34; O110 -5.48 7.19 14.33; Zn114 0.48 5.40 14.96; Zn115 -4.00 8.18 15.11; Zn118 -5.62 5.40 14.98; Zn119 2.18 8.13 14.97; O123 -2.43 7.20 15.28; O128 -6.79 9.91 15.31; C129 -4.11 7.97 18.40; Cl130 -4.73 8.15 20.04; Cl131 -2.50 8.67 18.26; Cl132 -5.23 8.85 17.27; Cl133 -4.09 6.26 17.92", "the saddle": "Zn99 -1.06 8.24 14.47; Zn102 -2.77 5.50 14.39; O107 -3.78 9.87 14.42; O110 -5.48 7.19 14.23; Zn114 0.48 5.40 14.92; Zn115 -4.07 8.12 15.26; Zn118 -5.64 5.53 15.17; Zn119 2.19 8.14 14.95; O123 -2.42 7.17 15.23; O128 -6.83 9.93 15.31; C129 -2.89 6.44 18.49; Cl130 -3.66 6.46 19.99; Cl131 -1.87 7.69 18.09; Cl132 -5.12 7.35 17.22; Cl133 -2.83 5.03 17.63", "the path's end": "Zn99 -0.83 8.39 14.31; Zn102 -2.78 5.32 14.34; O107 -3.84 9.87 14.49; O110 -5.54 7.21 14.20; Zn114 0.51 5.54 15.32; Zn115 -5.00 8.62 15.45; Zn118 -5.67 5.59 15.29; Zn119 2.00 8.08 15.34; O123 -2.28 7.12 15.66; O128 -6.68 9.81 15.17; C129 -2.26 7.10 16.88; Cl130 -2.28 8.52 17.81; Cl131 0.84 7.08 17.14; Cl132 -5.39 7.17 17.17; Cl133 -2.23 5.65 17.77"}, "notes_on_the_results": {"doubts": ["By the path's end, Zn114–Cl131 and Zn119–Cl131 formed, and C129–Cl131 parted too. The equation doesn't show that, and the energies include it."]}, "run_times": ["search for a molecule's low forms with the learned potential OrbMol-v2 (5 atoms): 11 s on 8 vCPUs (Intel Xeon).", "search for the step's paths with the learned potential PET-MAD and D3(BJ) (133 atoms): 5,427 s on 16 vCPUs (AMD EPYC).", "r²SCAN+rVV10 relaxation, with the learned potential PET-MAD choosing the steps, 4 runs (128 to 133 atoms): 51 to 128 s each on 16 vCPUs (AMD EPYC).", "r²SCAN+rVV10 single point, with a search for lower electronic states, 7 runs (128 to 133 atoms): 76 to 155 s each on 16 vCPUs (AMD EPYC).", "r²SCAN+rVV10 relaxation of a molecule in the DFT code, with the learned potential PET-MAD choosing the steps (5 atoms): 22 s on 8 vCPUs (AMD EPYC).", "r²SCAN+rVV10 single point of a molecule in the DFT code, with a search for lower electronic states (5 atoms): 18 s on 8 vCPUs (AMD EPYC).", "r²SCAN+rVV10 search for saddles and their ends in the DFT code, with the learned potential PET-MAD choosing the steps (133 atoms): 1,773 s on 16 vCPUs (AMD EPYC).", "search for the lowest product with the learned potential PET-MAD and D3(BJ) (133 atoms): 272 s on 16 vCPUs (AMD EPYC).", "rev-vdW-DF2 single point of a molecule in the DFT code, with a search for lower electronic states (5 atoms): 24 s on 8 vCPUs (AMD EPYC).", "RPBE single point of a molecule in the DFT code, with a search for lower electronic states (5 atoms): 11 s on 8 vCPUs (AMD EPYC).", "HSE06-D3(BJ) single point of a molecule in the DFT code, with a search for lower electronic states (5 atoms): 26 s on 8 vCPUs (AMD EPYC).", "rev-vdW-DF2 single point, with a search for lower electronic states (128 atoms): 66 s on 16 vCPUs (AMD EPYC).", "RPBE single point, with a search for lower electronic states (128 atoms): 46 s on 16 vCPUs (AMD EPYC).", "HSE06-D3(BJ) single point, with a search for lower electronic states (128 atoms): 14 s on one H100.", "rev-vdW-DF2 single points on 3 structures in the DFT code, with a search for lower electronic states (133 atoms): 229 s on 16 vCPUs (AMD EPYC).", "RPBE single points on 3 structures in the DFT code, with a search for lower electronic states (133 atoms): 194 s on 16 vCPUs (AMD EPYC).", "HSE06-D3(BJ) single points on 3 structures in the DFT code, with a search for lower electronic states (133 atoms): 46 s on one H200.", "r²SCAN+rVV10 force constants by finite differences in the DFT code, 4 runs (128 to 133 atoms): 401 to 962 s each on 16 vCPUs (AMD EPYC, Intel Xeon).", "r²SCAN+rVV10 force constants by finite differences in the DFT code (5 atoms): 120 s on 8 vCPUs (AMD EPYC)."]}